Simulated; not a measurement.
{"formula": "BeGeAs2", "space_group": "I-42d", "property": "Seebeck coefficient against doping and temperature", "of": {"carriers": "electrons"}, "method": {"name": "Boltzmann equation at a constant relaxation time, on HSE06's bands with spin–orbit coupling, as our own script fitted them to its levels and r²SCAN's", "program": "The DFT code and BoltzTraP2 26.3.1", "known_error": "In our tests on 16 doped crystals with gaps under 1 eV in r²SCAN, it missed 66 measured coefficients by 20 μV/K in the median, and nine in ten by under 70."}, "notes": ["BoltzTraP2 interpolated the bands from 296 k-points that symmetry leaves distinct, and misses further points near the edges by about 1 meV.", "Each mass is that of one parabolic band with as many electrons and the same conductivity or Seebeck coefficient.", "The values without an axis are for grains of all orientations side by side.", "While one sign of carrier conducts, the coefficient depends on how the relaxation time changes with energy, and not on its length. The second set of values has scattering in proportion to the density of states, which in doped crystals missed measurements by more, nearly always falling short, and sometimes had the wrong sign.", "Doping only moves the Fermi level in the static crystal's bands, which is crude at 10²¹ per cm³. Phonon drag and polarons are left out, and whether the crystal can be so doped or so heated isn't calculated."], "caution": "Some of these results are doubtful; see the notes after them.", "values": {"net_doping_per_cm3": [1e+18, 1e+19, 1e+20, 1e+21], "seebeck_coefficient_microvolt_per_K": {"300 K": [-418, -228, -87, -45], "600 K": [-529, -334, -165, -89], "900 K": [-609, -415, -236, -130]}, "seebeck_coefficient_with_scattering_by_density_of_states_microvolt_per_K": {"300 K": [-354, -170, -42, -7], "600 K": [-452, -258, -92, -18], "900 K": [-512, -318, -138, -35]}, "seebeck_coefficient_by_axis_microvolt_per_K": {"a": {"300 K": [-419, -229, -85, -44], "600 K": [-526, -332, -162, -87], "900 K": [-605, -411, -232, -127]}, "c": {"300 K": [-412, -226, -95, -50], "600 K": [-538, -344, -177, -96], "900 K": [-623, -430, -251, -137]}}, "conductivity_over_relaxation_time_1e18_per_ohm_m_s": {"300 K": [0.075, 0.73, 6.4, 52], "600 K": [0.066, 0.66, 6.1, 52], "900 K": [0.061, 0.61, 5.8, 52]}, "conductivity_over_relaxation_time_by_axis_1e18_per_ohm_m_s": {"a": {"300 K": [0.091, 0.89, 7.7, 59], "600 K": [0.08, 0.79, 7.3, 59], "900 K": [0.073, 0.72, 6.9, 59]}, "c": {"300 K": [0.044, 0.42, 3.8, 38], "600 K": [0.039, 0.39, 3.8, 38], "900 K": [0.038, 0.38, 3.8, 39]}}, "undoped_seebeck_coefficient_microvolt_per_K": {"600 K": 65, "900 K": 63}, "undoped_seebeck_coefficient_with_scattering_by_density_of_states_microvolt_per_K": {"600 K": 75, "900 K": 66}, "undoped_seebeck_coefficient_by_axis_microvolt_per_K": {"a": {"600 K": -34, "900 K": -3}, "c": {"600 K": 345, "900 K": 242}}, "undoped_conductivity_over_relaxation_time_1e18_per_ohm_m_s": {"600 K": 4.2e-05, "900 K": 0.0041}, "undoped_conductivity_over_relaxation_time_by_axis_1e18_per_ohm_m_s": {"a": {"600 K": 4.7e-05, "900 K": 0.0045}, "c": {"600 K": 3.3e-05, "900 K": 0.0033}}, "undoped_carriers_of_each_sign_per_cm3": {"600 K": 300000000000000.0, "900 K": 3.1e+16}, "fermi_level_above_the_conduction_band_bottom_eV": {"300 K": [-0.06, 0.01, 0.12, 0.4], "600 K": [-0.18, -0.06, 0.1, 0.38], "900 K": [-0.33, -0.15, 0.05, 0.36]}, "conductivity_mass_in_electron_masses": {"300 K": [0.37, 0.39, 0.44, 0.54], "600 K": [0.42, 0.43, 0.46, 0.54], "900 K": [0.46, 0.46, 0.48, 0.54]}, "seebeck_mass_in_electron_masses": {"300 K": [0.55, 0.57, 0.66, 1.5], "600 K": [0.66, 0.67, 0.76, 1.6], "900 K": [0.83, 0.84, 0.93, 1.7]}, "highest_power_factor_over_relaxation_time_1e10_W_per_m_K2_s": {"300 K": 11, "600 K": 42, "900 K": 88}, "doping_at_that_power_factor_per_cm3": {"300 K": 1e+21, "600 K": 1e+21, "900 K": 1e+21}, "seebeck_coefficient_at_that_power_factor_microvolt_per_K": {"300 K": -45, "600 K": -89, "900 K": -130}, "with_a_coefficient_of_at_least_100_microvolt_per_K": {"highest_power_factor_over_relaxation_time_1e10_W_per_m_K2_s": {"300 K": 4.9, "600 K": 27}, "doping_at_that_power_factor_per_cm3": {"300 K": 6e+19, "600 K": 5e+20}, "seebeck_coefficient_at_that_power_factor_microvolt_per_K": {"300 K": -110, "600 K": -100}}, "gap_of_these_bands_eV": 1.19}, "structure": {"cell": {"a": 5.4, "c": 10.849}, "sites": [["Be", "4a", 0, 0, 0], ["Ge", "4b", 0, 0, 0.5], ["As", "8d", 0.2217, 0.25, 0.125]], "relaxed_in": "r²SCAN", "starting_structure": "a calculated one from the Materials Project"}, "ground_state": {"method": "r²SCAN", "program": "dft", "energy_above_hull_meV_per_atom": 0, "magnetic_order": "none"}, "notes_on_the_results": {"notes": ["The bands are r²SCAN's, corrected by a fit to HSE06's own levels at 44 k-points. Near the edges the fit misses a point that is left out of it by about 4 meV, on average.", "The bands have a gap of 1.19 eV, against a gap of 0.82 eV in r²SCAN with spin–orbit coupling.", "Within 0.3 eV of their bottom, the conduction bands have minima at a point near k = (0, 0, 0.88) (2 valleys). Here k is in the reciprocal axes of the conventional cell. Valleys with a barrier of under 15 meV between them count as one.", "The undoped values hang on the gap, and the coefficient above all on the assumption that electrons and holes have the same relaxation time. At 600 and 900 K they hold only for a perfect crystal, since a real one's defects can outnumber so few carriers. At 600 K the coefficient can be tens of μV/K off, since the sums count no state over 18 kT from the Fermi level. At 300 K the gap is too wide for the sums to give them.", "The highest power factor is sought among the dopings of 10¹⁷ to 10²¹ per cm³ that give the coefficient the carriers' own sign, and leave the Fermi level within 0.5 eV of the gap. At 300, 600 and 900 K it is still rising at one of those limits. At 300 and 600 K its coefficient is under 100 μV/K in size, so the carriers' own conduction of heat would leave a poor thermoelectric.", "The remaining notes are on the crystal's structure and ground state.", "At its size, the gap in r²SCAN is typically 20 to 40% too narrow, by our tests, and can be under half the real one."]}, "run_times": {"this_property": ["r²SCAN+SOC single point with band energies, 5 runs (8 atoms, 147 k-points): from 12 s (bands at 26 k-points) to 33 s (bands at 123 k-points) on 16 vCPUs (AMD EPYC), summing to 1.7 min.", "r²SCAN+SOC single point with band energies, 2 runs (8 atoms, 147 k-points): 23 s (bands at 4 k-points) and 27 s (bands at 6 k-points) on 4 vCPUs (AMD EPYC).", "Gaussian-process model of a hybrid's correction to the bands, 3 runs: 1 s each on 4 vCPUs (AMD EPYC), summing to 3 s.", "HSE06+SOC single point with band energies, 2 runs (8 atoms, 3×3×3 k-mesh, light settings): 2.1 min (bands at 17 k-points) and 3.5 min (bands at 21 k-points) on 16 vCPUs (AMD EPYC).", "BoltzTraP2, band interpolation and Boltzmann transport (8 atoms, 16 bands, 296 irreducible k-points): 11 s on 4 vCPUs (AMD EPYC).", "BoltzTraP2, band interpolation and search for valleys (8 atoms, 16 bands, 296 irreducible k-points): 13 s on 4 vCPUs (AMD EPYC).", "Together these used 2.0 vCPU-hours."]}}